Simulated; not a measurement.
{"formula": "CaCuAl2", "space_group": "Cmcm", "property": "relaxed structure and formation energy", "method": {"name": "r²SCAN", "program": "dft", "known_error": "On alloys and other crystals with few anions or none in our tests, it missed measured formation enthalpies by 0.05 eV per atom and volumes by 1.5% on average. Its competing phases and elements may have used one too. Put on one zero, their energies agreed within 0.13 meV per atom in nine of ten, but about one magnetic run in fifty ended in another state."}, "notes": ["A learned potential took the relaxation's first steps, and DFT finished it. No distortion of lower symmetry was looked for, except any that an order of spins or orbitals brings, so the crystal may be unstable against one.", "The hull is built from a list of measured and predicted phases of these elements, in the same method. Most of those were relaxed by a learned potential and then loosely by DFT, which in a few left the potential's cell as it was.", "In our tests the cohesive energies of 22 transition metals missed by 0.4 eV per atom on average, and a compound carries its elements' errors in proportion.", "The states at the Fermi level are averaged over about 0.1 eV.", "The formation energy is relative to fcc Ca, fcc Cu and fcc Al.", "Our list of phases has no other structure of this formula, so none was compared."], "values": {"formation_energy_eV_per_atom": -0.363, "energy_above_hull_meV_per_atom": 0, "cohesive_energy_eV_per_atom": 3.65, "band_gap_eV": 0.0, "states_at_fermi_level_per_eV_per_atom": 0.36, "unenhanced_sommerfeld_coefficient_mJ_per_K2_per_mol_of_atoms": 0.84, "density_g_per_cm3": 3.41, "volume_Å3_per_atom": 19.21, "magnetic_order": "none", "dimensions_of_bonding": 3, "is_polar": false, "nearest_neighbours_Å": {"Cu–Al": 2.49, "Ca–Cu": 2.94}, "neighbours": {"Ca": "3 Cu (1 at 2.94 and 2 at 3.13 Å), 10 Al (4 at 3.22, 2 at 3.27 and 4 at 3.38 Å) and 2 Ca at 3.72 Å", "Cu": "6 Al (2 at 2.49 and 4 at 2.53 Å) and 3 Ca (1 at 2.94 and 2 at 3.13 Å)", "Al": "3 Cu (1 at 2.49 and 2 at 2.53 Å), 3 Al (1 at 2.70 and 2 at 2.85 Å) and 5 Ca (2 at 3.22, 1 at 3.27 and 2 at 3.38 Å)"}, "lowest_mixture_of_other_formulas": [{"formula": "CaCu2Al3", "space_group": "P6/mmm", "share_of_atoms": 0.5, "formation_energy_eV_per_atom": -0.358, "structure_is_from": "Alexandria"}, {"formula": "Ca2CuAl3", "space_group": "P6_3/mmc", "share_of_atoms": 0.5, "formation_energy_eV_per_atom": -0.329, "structure_is_from": "Alexandria"}], "energy_above_that_mixture_meV_per_atom": -20}, "structure": {"cell": {"a": 4.086, "b": 10.623, "c": 7.079}, "sites": [["Ca", "4c", 0, 0.0541, 0.25], ["Cu", "4c", 0, 0.7771, 0.25], ["Al", "8f", 0, 0.3345, 0.059]], "relaxed_in": "r²SCAN", "before_relaxation": {"source": "a calculated one from the Alexandria database", "space_group": "Cmcm", "cell": {"a": 4.145, "b": 10.602, "c": 7.038}, "sites": [["Ca", "4c", 0, 0.0573, 0.25], ["Cu", "4c", 0, 0.7799, 0.25], ["Al", "8f", 0, 0.3406, 0.0574]]}}, "notes_on_the_results": {"notes": ["The relaxed crystal is itself among the listed phases, one built by analogy.", "No moments survive from a start with parallel spins."]}, "run_times": {"relaxation_and_ground_state": ["The learned potential PET-MAD, first guess at the structure, which DFT may not use (8 atoms): 14 s on 4 vCPUs (AMD EPYC).", "r²SCAN single point, 4 runs (8 atoms): from 9 s (240 k-points, light settings) to 18 s (576 k-points) on 4 vCPUs (AMD EPYC), summing to 50 s.", "r²SCAN relaxation, 2 runs (8 atoms): 9 s (240 k-points, 5 steps) and 9 s (576 k-points, 4 steps) on 16 vCPUs (AMD EPYC).", "r²SCAN single point with band energies (8 atoms, 288 k-points, bands at 244 k-points): 11 s on 16 vCPUs (AMD EPYC).", "Together these used 12 vCPU-minutes."]}}